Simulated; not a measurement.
{"formula": "Rb2NaTl3Cl6", "space_group": "C2/m", "property": "relaxed structure and formation energy", "method": {"name": "r²SCAN+rVV10", "program": "our DFT code"}, "notes": ["A learned potential took the relaxation's first steps, and DFT finished it. No distortion of lower symmetry was looked for, except any that an order of spins or orbitals brings, so the crystal may be unstable against one.", "The values with spin–orbit coupling rest on a further run, with no atom moved. All the others leave it out. In our tests on six compounds, our DFT code and VASP differed by 0.01 eV per atom on average in the coupling's effect on the formation energy.", "The hull is built from a list of measured and predicted phases of these elements, in the same method. Most of those were relaxed by a learned potential and then loosely by DFT, which in a few left the potential's cell as it was.", "Without spin–orbit coupling, which lowers free atoms of Tl, Pb, Bi and Po, the cohesive energy is too high.", "A label such as Tl1 counts that element's sites, in the structure's order.", "The formation energy is relative to bcc Rb, bcc Na, hcp Tl and Cl₂ molecules.", "Our list of phases has no other structure of this formula, so none was compared.", "Without spin–orbit coupling, the gap in r²SCAN+rVV10 of a halide of Tl or Pb is typically about 10% too narrow.", "With spin–orbit coupling a gap in r²SCAN+rVV10 is usually too narrow, so it needn't be nearer the real one than the gap without."], "structure": {"cell": {"a": 7.759, "b": 13.248, "c": 7.693, "beta": 109.15}, "sites": [["Rb", "4g", 0, 0.3361, 0], ["Na", "2a", 0, 0, 0], ["Tl", "2d", 0, 0.5, 0.5], ["Tl", "4h", 0, 0.1728, 0.5], ["Cl", "4i", 0.2196, 0, 0.7453], ["Cl", "8j", 0.2242, 0.1492, 0.2297]], "relaxed_in": "r²SCAN+rVV10", "before_relaxation": {"source": "a calculated one from the Alexandria database", "space_group": "C2/m", "cell": {"a": 7.916, "b": 13.704, "c": 7.879, "beta": 109.76}, "sites": [["Rb", "4g", 0, 0.3334, 0], ["Na", "2a", 0, 0, 0], ["Tl", "2d", 0, 0.5, 0.5], ["Tl", "4h", 0, 0.1659, 0.5], ["Cl", "4i", 0.2272, 0, 0.7495], ["Cl", "8j", 0.2282, 0.1491, 0.2327]]}}, "values": {"formation_energy_eV_per_atom": -1.689, "energy_above_hull_meV_per_atom": 37, "cohesive_energy_eV_per_atom": 3.17, "band_gap_eV": 3.87, "gap_is_direct": true, "least_direct_gap_eV": 3.87, "density_g_per_cm3": 4.53, "volume_Å3_per_atom": 31.13, "magnetic_order": "none", "formation_energy_with_spin_orbit_eV_per_atom": -1.645, "band_gap_with_spin_orbit_eV": 3.69, "least_direct_gap_with_spin_orbit_eV": 3.69, "dimensions_of_bonding": 3, "is_polar": false, "nearest_neighbours_Å": {"Na–Cl": 2.83, "Tl–Cl": 3.1, "Rb–Cl": 3.2}, "neighbours": {"Rb": "6 Cl (4 at 3.20 and 2 at 3.24 Å) [RbCl₆ octahedron, angles 79 to 96°]", "Na": "6 Cl (4 at 2.83 and 2 at 2.99 Å) [NaCl₆ octahedron]", "Tl1": "6 Cl (4 at 3.14 and 2 at 3.31 Å) [TlCl₆ octahedron, angles 78 to 102°]", "Tl2": "6 Cl (2 at 3.10, 2 at 3.13 and 2 at 3.40 Å) [TlCl₆ octahedron, angles 81 to 96°]", "Cl1": "1 Na at 2.99 Å, 3 Tl (2 at 3.10 and 1 at 3.31 Å) and 2 Rb at 3.24 Å", "Cl2": "1 Na at 2.83 Å, 3 Tl (1 at 3.13, 1 at 3.14 and 1 at 3.40 Å) and 2 Rb at 3.20 Å"}, "lowest_mixture_of_other_formulas": [{"formula": "TlCl", "space_group": "Pm-3m", "share_of_atoms": 0.5, "formation_energy_eV_per_atom": -1.214, "structure_is_from": "the Materials Project"}, {"formula": "RbCl", "space_group": "Pm-3m", "share_of_atoms": 0.333, "formation_energy_eV_per_atom": -2.282, "structure_is_from": "the Materials Project"}, {"formula": "NaCl", "space_group": "Fm-3m", "share_of_atoms": 0.167, "formation_energy_eV_per_atom": -2.147, "structure_is_from": "the Materials Project"}], "energy_above_that_mixture_meV_per_atom": 37}, "notes_on_the_results": {"notes": ["Through its 6 Cl, Na shares edges with 6 Tl, and corners with 6 Tl. Through its 6 Cl, each Tl shares edges with 2 Na and 6 Tl, and corners with 2 Na. That count leaves out Rb.", "The RbCl in the mixture lies 5 meV per atom below its usual form, which is in space group Fm-3m (COD 9009736).", "No moments survive from a start with parallel spins.", "The band gap is direct, at the zone-boundary point k = (0, 0, 0.5). The valence bands are as high at a point near k = (0.58, 0, 0.02), to within 0.01 eV. Here k is in the reciprocal axes of the conventional cell."], "on_the_method": {"known_error": "On compounds with a large volume per atom in our tests, it missed measured formation enthalpies by 0.06 eV per atom and volumes by 1.7% on average. Its competing phases and elements may have used any of our builds. Put on one zero, their energies agreed within 0.13 meV per atom in nine of ten, but about one magnetic run in fifty ended in another state."}}, "run_times": {"relaxation_and_ground_state": ["The learned potential PET-MAD, first guess at the structure, which DFT may not use (12 atoms): 10 s on 4 vCPUs (AMD EPYC).", "Our DFT code, r²SCAN+rVV10 single point, 2 runs (12 atoms, 3×3×3 k-mesh): 15 s and 17 s (spin-polarised) on 4 vCPUs (Intel Xeon).", "Our DFT code, r²SCAN+rVV10 relaxation, 2 runs (12 atoms): 10 s (3×3×3 k-mesh, 7 steps) and 14 s (96 k-points, 2 steps) on 16 vCPUs (Intel Xeon).", "Our DFT code, r²SCAN+rVV10 single point with band energies, 2 runs (12 atoms, 3×3×3 k-mesh): 9 s (bands at 51 k-points) and 11 s (bands at 74 k-points) on 16 vCPUs (Intel Xeon).", "Our DFT code, r²SCAN+rVV10 single point with band energies (12 atoms, 3×3×3 k-mesh, bands at 11 k-points): 15 s on 4 vCPUs (Intel Xeon).", "Our DFT code, r²SCAN+rVV10+SOC single point with band energies, 2 runs (12 atoms, 3×3×3 k-mesh): 15 s (bands at 10 k-points) and 15 s (with a search for the band edges over many further k-points) on 16 vCPUs (Intel Xeon).", "Together these used 24 vCPU-minutes."]}}